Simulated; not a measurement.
{"formula": "Ba2Ca3", "space_group": "Cmce", "property": "plasma frequency and Fermi velocity", "method": {"name": "r²SCAN", "program": "The DFT code and BoltzTraP2 26.3.1", "known_error": "In our tests on 28 metals, its plasma frequencies missed the measured ones by 13% in the median and were mostly too high, most of all in the magnets Fe and FeSn, at 1.7 and 2.6 times the measured."}, "notes": ["BoltzTraP2 interpolated the bands from 490 irreducible k-points. The sums over the Fermi surface are at 300 K, without spin–orbit coupling. The plasma frequency is Drude's, unscreened. All electrons are taken to have one mean free path λ, which isn't calculated. Correlations that make electrons heavier are left out.", "These are the figures of the magnetic order that is given, and can change much with that order."], "caution": "The crystal's structure or ground state is in some doubt; see the notes after the results.", "values": {"plasma_frequency_eV": 1.27, "rms_fermi_velocity_1e5_m_per_s": 2.19, "resistivity_times_mean_free_path_1e-16_ohm_m2": 72.9, "lowest_plasma_frequency_eV": 0.98, "highest_plasma_frequency_eV": 1.43, "resistivity_times_mean_free_path_along_best_axis_1e-16_ohm_m2": 59.5, "resistivity_times_mean_free_path_along_worst_axis_1e-16_ohm_m2": 108}, "structure": {"cell": {"a": 6.398, "b": 14.338, "c": 11.734}, "sites": [["Ba", "8f", 0, 0.2122, 0.372], ["Ca", "4a", 0, 0, 0], ["Ca", "8f", 0, 0.0621, 0.6642]], "relaxed_in": "r²SCAN", "starting_structure": "a calculated one from the Alexandria database"}, "ground_state": {"method": "r²SCAN", "program": "dft", "energy_above_hull_meV_per_atom": 62, "magnetic_order": "antiferromagnetic"}, "notes_on_the_results": {"notes": ["The plasma frequency is 1.43 eV along a, 1.34 along c and 0.98 along b, with a root mean square of 1.27. On their own k-mesh, these sums have 0.69 states per eV and atom at the Fermi level.", "The resistivity times λ is 59.5 × 10⁻¹⁶ Ω m² along a, 66.3 along c and 108 along b, with a harmonic mean of 72.9.", "The remaining notes are on the crystal's structure and ground state.", "Only some starts reach its moments, and DFT often gives such a metal moments that the real one lacks, so this one's may not be real."]}, "run_times": {"this_property": ["r²SCAN single point with band energies, 7 runs (10 atoms, 240 k-points, spin-polarised): from 69 s (bands at 90 k-points) to 1.9 min (bands at 320 k-points) on 16 vCPUs (AMD EPYC), summing to 11 min.", "BoltzTraP2, band interpolation and Boltzmann transport, 4 runs (10 atoms): from 3 s (18 bands, 34 irreducible k-points) to 6 s (20 bands, 490 irreducible k-points) on 4 vCPUs (AMD EPYC), summing to 16 s.", "Together these used 3.1 vCPU-hours."]}}